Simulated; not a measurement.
{"series": "Ta(cyclo[CCHCHCHCH])(CO)4*, on the clean faces of conductors", "what_changes": "the face", "about": "These values are gathered from the members' own records, and the series may have further members that aren't given here. A pair of members is compared in the methods that have both. The methods disagree on it if two put it in opposite orders, each by more than any stated margin, and it's otherwise too close to tell if one is within that margin. Signs are counted likewise. A percentage is null where the mean size is within the margin. Agreement between methods doesn't show that they're right.", "quantities": [{"quantity": "the energy of Ta(solid) + 9 CH4(g) + 4 H2O(g) → Ta(cyclo[CCHCHCHCH])(CO)4* + 20 H2(g), in eV", "methods_and_checks": ["Plane-wave PAW DFT. rev-vdW-DF2 made the structures and vibrations, from starts that learned potentials proposed, and r²SCAN+rVV10, optB88-vdW and RPBE are single points on those structures. optB88-vdW is close kin to rev-vdW-DF2, so their agreement shows little, and RPBE has no dispersion, so it binds large fragments too weakly. A star marks what is adsorbed. Each fragment is alone in its cell on a clean face, where a film that grows is crowded and rough. Energies are electronic, with no zero-point energy unless they say so. Against 9 binding energies of H, O and small molecules on Ru, Rh and Ir, derived from measurements, the mean absolute error was 0.33 eV (29% of the mean size) in rev-vdW-DF2, 0.49 (43%) in r²SCAN+rVV10, 0.33 (29%) in optB88-vdW and 0.29 (25%) in RPBE. In rev-vdW-DF2, all of them were too strong. RPBE's error is mostly that of NH₃ and two alkanes, which it binds too weakly or not at all. In rev-vdW-DF2, 7 differences between them of over 0.2 eV (0.61 on average) were 25% off, and 100% had the right sign. So rev-vdW-DF2 missed our pass mark (0.2 eV and 25%, with differences under 50% off and 85% right in sign). Trends between faces are barely tested. No measured case had a halogen, a precursor or a large ligand, or was on Mo or a compound. In all 26 whole reactions that were checked against tabulated enthalpies (of metal halides, carbonyls and RuO₄), all four methods put the way from the gaseous precursor to the film too far uphill, by a mean 1.6 to 1.9 eV a molecule (47% to 57% of the mean size). Their spread doesn't show this error, and how it's shared among the steps is unknown."], "members": [{"member": "Al₃Ta(110)", "rev-vdW-DF2": 11.81, "r²SCAN+rVV10": 13.57, "optB88-vdW": 11.28, "RPBE": 14.79}, {"member": "TaSi₂(10-12)", "note": "It moves an atom of the slab by 0.98 Å, so it doesn't simply lie on the face as that was cut.", "rev-vdW-DF2": 11.61, "r²SCAN+rVV10": 13.27, "optB88-vdW": 11.17, "RPBE": 15.14}, {"member": "ε-TaN(10-11)", "note": "It has a ring that lies on the slab, and holds its Ta by only one carbon, so it's well on the way to splitting. In DFT 2 of its 5 starts didn't stay whole, and the lowest of those became Ta(cyclo[CCHCHCHCH])(OCCO)(CO)2*, so this minimum may be a high and short-lived one, whose energy is no guide to how strongly the face binds it.", "rev-vdW-DF2": 8.72, "r²SCAN+rVV10": 10.0, "optB88-vdW": 8.22, "RPBE": 12.63}], "agreement": {"margin": 0.05, "all methods but RPBE": {"on_each_member's_sign": {"agree": 3, "disagree": 0}, "on_each_pair's_order": {"agree": 3, "disagree": 0}}, "all methods": {"on_each_member's_sign": {"agree": 3, "disagree": 0}, "on_each_pair's_order": {"agree": 2, "disagree": 1}}, "r²SCAN+rVV10 against rev-vdW-DF2": {"on_each_member's_sign": {"agree": 3, "disagree": 0}, "on_each_pair's_order": {"agree": 3, "disagree": 0}, "mean_difference": 1.57, "mean_absolute_difference_as_percent_of_the_mean_size": 14.6, "mean_absolute_difference_in_changes_between_members_as_percent_of_their_mean_size": 15.5}, "optB88-vdW against rev-vdW-DF2": {"on_each_member's_sign": {"agree": 3, "disagree": 0}, "on_each_pair's_order": {"agree": 3, "disagree": 0}, "mean_difference": -0.49, "mean_absolute_difference_as_percent_of_the_mean_size": 4.6, "mean_absolute_difference_in_changes_between_members_as_percent_of_their_mean_size": 2.9}, "RPBE against rev-vdW-DF2": {"on_each_member's_sign": {"agree": 3, "disagree": 0}, "on_each_pair's_order": {"agree": 2, "disagree": 1}, "mean_difference": 3.47, "mean_absolute_difference_as_percent_of_the_mean_size": 32.4, "mean_absolute_difference_in_changes_between_members_as_percent_of_their_mean_size": 30.1}}}]}